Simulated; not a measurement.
{"formula": "HgMn(SeO4)2", "space_group": "C2/m", "property": "band gap", "method": {"name": "HSE06, without phonons or spin–orbit coupling, but for the values that name the coupling", "program": "dft", "known_error": "In our tests on eight chalcogenides of divalent manganese, HSE06 missed the measured gap by 0.3 eV on average, and was about 1 eV too narrow in the one oxide."}, "notes": ["Whether the gap is direct is judged in the zone of the magnetic cell, which is twice as large as the crystal's primitive cell and folds its bands.", "That is with the moments along c, and is only an estimate, since a magnet's band edges may be other states in the two methods.", "The remaining notes are on the crystal's structure and ground state.", "r²SCAN+U can choose the wrong magnetic order, or give one to a crystal that really has none."], "structure": {"cell": {"a": 8.493, "b": 5.676, "c": 7.247, "beta": 93.86}, "sites": [["Hg", "2a", 0, 0, 0], ["Mn", "2c", 0, 0, 0.5], ["Se", "4i", 0.3494, 0, 0.2673], ["O", "4i", 0.2379, 0, 0.4408], ["O", "4i", 0.2533, 0, 0.0601], ["O", "8j", 0.0369, 0.2623, 0.7229]], "relaxed_in": "r²SCAN+U (U = 1.7 eV on Mn)", "starting_structure": "a calculated one from the Alexandria database"}, "values": {"band_gap_eV": 2.27, "gap_type": "indirect", "least_direct_gap_eV": 2.43, "band_gap_with_spin_orbit_eV": 2.27, "sizes_of_the_largest_moments_within_atomic_spheres_μB": {"Mn": 4.21}}, "ground_state": {"method": "r²SCAN+U", "program": "dft", "energy_above_hull_meV_per_atom": 28, "band_gap_eV": 1.26, "band_gap_with_spin_orbit_eV": 1.26, "magnetic_order": "antiferromagnetic"}, "notes_on_the_results": {"notes": ["Spin–orbit coupling doesn't change the gap in r²SCAN+U on this structure, and so is taken not to change HSE06's."]}, "run_times": {"this_property": ["HSE06 single point with band energies (24 atoms, 24 k-points, bands at 4 k-points, spin-polarised): 1.9 min on 16 vCPUs (Intel Xeon)."]}}